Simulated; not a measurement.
{"formula": "BaTe", "space_group": "Fm-3m", "property": "phonon spectrum", "method": {"name": "harmonic phonons by finite displacements in r²SCAN+rVV10", "program": "The DFT code for the forces and phonopy 4.13 for the interpolation, with our own scripts for the force constants and sums", "known_error": "In our tests of r²SCAN on insulators without moments, the highest optical frequency at Γ, without any longitudinal shift, was typically 1.3% from the measured one (91 crystals) and the entropy at 298 K 1.2% (62), with nine in ten within about 6 and 4%, but one soft polar mode was 30% too low."}, "notes": ["The force constants are from frozen waves at 11 distinct wavevectors, on a superlattice that is at least 24 Å across.", "The LO–TO splitting is from Born charges and ε∞ found by perturbation theory with r²SCAN.", "The optical frequencies at Γ are without the shift of the longitudinal modes.", "The sums over the modes are given whether or not the crystal survives to each temperature, and leave out anharmonicity and thermal expansion.", "An instability between the calculated wavevectors could be missed, as could a weak one to a uniform strain.", "The Debye temperature is that of a Debye spectrum with the same mean frequency, and can lie far from the usual one, which rests on the sound waves.", "The dispersion's lines are in the reciprocal axes of the conventional cell, and run from Γ up to the wave that doubles the primitive cell. A point with * is interpolated, which is least sure for the lowest branches, and can make a real mode imaginary. At ζ = 0 the longitudinal modes have their shift for that direction.", "The values leave out spin–orbit coupling.", "The remaining notes are on the crystal's structure and ground state.", "The gap in r²SCAN+rVV10 is typically 20 to 30% too narrow, by our tests.", "With spin–orbit coupling a gap in r²SCAN+rVV10 is usually too narrow, so it needn't be nearer the real one than the gap without."], "structure": {"cell": {"a": 7.016}, "sites": [["Ba", "4a", 0, 0, 0], ["Te", "4b", 0.5, 0.5, 0.5]], "relaxed_in": "r²SCAN+rVV10", "starting_structure": "a measured one from the Crystallography Open Database"}, "values": {"has_imaginary_modes": false, "highest_frequency_cm-1": 141, "optical_frequencies_at_gamma_cm-1": [98, 98, 98], "highest_longitudinal_frequency_at_gamma_cm-1": 141, "frequencies_at_zone_boundary_cm-1": {"X": [42, 42, 67, 101, 101, 106], "L": [73, 73, 82, 82, 101, 116]}, "dispersion_cm-1": {"(ζ, 0, 0)": {"ζ = 0": [0, 0, 0, 98, 98, 141], "ζ = 1/4*": [17, 17, 45, 99, 99, 134], "ζ = 1/2": [31, 31, 80, 100, 100, 111], "ζ = 3/4*": [39, 39, 83, 100, 101, 101], "ζ = 1": [42, 42, 67, 101, 101, 106]}, "(ζ, ζ, 0)": {"ζ = 0": [0, 0, 0, 98, 98, 141], "ζ = 1/4": [25, 42, 53, 94, 100, 133], "ζ = 1/2": [47, 72, 82, 90, 103, 110], "ζ = 3/4": [57, 62, 71, 95, 105, 105], "ζ = 1": [42, 42, 67, 101, 101, 106]}, "(ζ, ζ, ζ)": {"ζ = 0": [0, 0, 0, 98, 98, 141], "ζ = 1/8*": [23, 23, 31, 97, 97, 139], "ζ = 1/4*": [45, 45, 61, 94, 94, 134], "ζ = 3/8*": [62, 62, 86, 88, 88, 125], "ζ = 1/2": [73, 73, 82, 82, 101, 116]}}, "density_of_states": {"bin_width_cm-1": 10, "percent_of_modes": [0, 0, 1, 3, 7, 10, 12, 7, 13, 19, 19, 4, 2, 1, 0]}, "mean_frequency_cm-1": 82, "mean_frequency_by_element_cm-1": {"Ba": 81, "Te": 82}, "debye_temperature_of_the_mean_frequency_K": 157, "widest_gap_cm-1": 0, "zero_point_energy_meV_per_atom": 15.2, "vibrational_free_energy_meV_per_atom": {"50 K": 13, "100 K": 4, "200 K": -29, "298 K": -75, "600 K": -261, "1000 K": -567}, "vibrational_entropy_J_per_K_mol_atoms": {"50 K": 10.3, "100 K": 23.8, "200 K": 39.9, "298 K": 49.7, "600 K": 67.0, "1000 K": 79.7}, "isochoric_heat_capacity_J_per_K_mol_atoms": {"50 K": 16.0, "100 K": 22.1, "200 K": 24.2, "298 K": 24.6, "600 K": 24.9, "1000 K": 24.9}, "isochoric_specific_heat_at_298_K_J_per_g_K": 0.186, "mean_on_site_force_constant_N_per_m": {"Ba": 59, "Te": 55}, "rms_displacement_along_one_axis_at_298_K_Å": {"Ba": 0.115, "Te": 0.115}, "rms_displacement_along_one_axis_at_0_K_Å": {"Ba": 0.042, "Te": 0.043}}, "measured": ["Measured: standard entropy 99.6 J/(mol K), or 49.8 J/(K·mol of atoms) (298 K).", "Measured: standard entropy 99.6 J/(mol K) (298 K)."], "ground_state": {"method": "r²SCAN+rVV10", "program": "dft", "energy_above_hull_meV_per_atom": 0, "magnetic_order": "none"}, "notes_on_the_results": {"notes": ["The zone's boundary is listed only where a wave doubles the cell. The softest mode there has 51% of its kinetic energy on Te and 49% on Ba, and moves the atoms mostly across the wavevector.", "The spectrum has no gap wider than 6 cm⁻¹."]}, "run_times": {"this_property": ["r²SCAN+rVV10 single point, 6 runs: from 12 s (2 atoms, 8×8×8 k-mesh) to 42 s (4 atoms, 256 k-points) on 4 vCPUs (Intel Xeon), summing to 2.8 min.", "r²SCAN+rVV10 single point, 11 runs: from 17 s to 96 s (both of those: 8 atoms, 128 k-points) on 16 vCPUs (Intel Xeon), summing to 9.0 min.", "r²SCAN DFPT permittivity and Born charges with their ground state (2 atoms, 6×6×6 k-mesh, further k-points of its own for the field's response): 15 s on 4 vCPUs (Intel Xeon).", "phonopy, phonon spectrum and thermal properties from given force constants (2 atoms): 2 s on 4 vCPUs (AMD EPYC).", "phonopy, phonon density of states from given force constants (2 atoms): 4 s on 4 vCPUs (AMD EPYC).", "phonopy, phonon dispersion from given force constants (2 atoms): 2 s on 4 vCPUs (AMD EPYC).", "Together these used 2.6 vCPU-hours."]}}